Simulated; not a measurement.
{"formula": "MnPS3", "space_group": "C2/m", "property": "core-level shift in X-ray photoemission", "of": {"line": "S 2p", "reference": "2H-TaS₂, in space group 194"}, "method": {"name": "r²SCAN without spin–orbit coupling, with a core electron taken out of one atom in a supercell of 50 atoms, and the valence electrons relaxed (ΔSCF). Our own script subtracts the reference crystal's result", "program": "VASP 6.6.1, with our DFT code and pydefect 0.10.1 for a charged supercell's images", "known_error": "Our only tests on magnets were ten lines of Fe, Co, Ni, NiO, Co₃Sn₂S₂, CuBi₂O₄ and VN (to which r²SCAN gives moments), of which divalent Cu's lay 1.5 eV below the measured one, and the others from 0.7 below to 0.4 above, while in ionic oxides without moments most lines were about 1 eV too high."}, "notes": ["The spins were started in the crystal's antiferromagnetic order. The reference, 2H-TaS₂, is calculated with no moments allowed, so any shift includes what the moments themselves do.", "The hole leaves the supercell charged. The screening part includes a correction of +0.33 eV for its periodic images, with the electrons' permittivity of 4.5 to 7.1 that our DFT code gives in PBEsol+U.", "Counted from the valence band's top, as the known error's measurements of such crystals are too, a shift tells as much of that top as of the atom's charge. Counted from the Fermi level, as most spectra are, the line would lie higher by up to that top's real distance from the conduction band. The top is r²SCAN's, whose error differs between kinds of state, so a small shift between two crystals with unlike tops may be the functional's.", "The sites of S are numbered as the structure lists them, and a value without a site is the mean over its atoms.", "A positive shift is a higher binding energy than the reference's. The initial-state part is from the level's depth in the ground state, and the screening part is positive where the hole is screened less well than in the reference. Satellites, vibrations and surfaces are left out.", "The level's depth is from the crystal's own cell, and the screening part from two runs of the supercell with the same settings, with the hole and without. There the hole's atom is a species of its own, and the others may have softer PAW files.", "The reference was calculated at its measured structure.", "The remaining notes are on the crystal's structure and ground state.", "Without a U, the gap in r²SCAN+rVV10 of a compound with moments on an open d shell can be several times too narrow.", "r²SCAN+rVV10 can choose the wrong magnetic order, or give one to a crystal that really has none."], "values": {"binding_energy_from_the_valence_band_top_eV": 161.64, "binding_energy_shift_eV": 0.83, "initial_state_part_eV": 0.09, "screening_part_eV": 0.74, "binding_energy_from_the_valence_band_top_by_site_eV": {"S1": 161.64, "S2": 161.63}, "binding_energy_shift_by_site_eV": {"S1": 0.83, "S2": 0.82}, "initial_state_part_by_site_eV": {"S1": 0.09, "S2": 0.08}, "screening_part_by_site_eV": {"S1": 0.74, "S2": 0.74}, "counted_from": "the valence band's top", "reference_counted_from": "the Fermi level"}, "structure": {"cell": {"a": 6.03, "b": 10.45, "c": 6.781, "beta": 107.02}, "sites": [["Mn", "4g", 0, 0.1673, 0], ["P", "4i", 0.4438, 0, 0.8305], ["S", "4i", 0.2558, 0, 0.248], ["S", "8j", 0.2449, 0.3373, 0.2497]], "relaxed_in": "r²SCAN+rVV10", "starting_structure": "a calculated one from the Materials Project"}, "ground_state": {"method": "r²SCAN+rVV10", "program": "our DFT code", "energy_above_hull_meV_per_atom": 0, "magnetic_order": "antiferromagnetic"}, "run_times": {"this_property": ["Our DFT code, PBEsol+U DFPT permittivity and Born charges with their ground state (10 atoms, 100 k-points, further k-points of its own for the field's response, spin-polarised): 46 s on 16 vCPUs (AMD EPYC).", "pydefect, image-charge correction: 2 s on 4 vCPUs (AMD EPYC).", "Its runs, timed or not, include those on its reference."]}}